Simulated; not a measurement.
{"formula": "Sr2Ca6IrPt", "space_group": "Fm-3m", "property": "electric field gradients and quadrupole couplings", "method": {"name": "r²SCAN", "program": "dft", "known_error": "In our tests on 74 crystals, 83 quadrupole couplings of various elements lay typically 10% from the measured ones, and within 25% four times in five, though small ones can be far off."}, "notes": ["The gradients are for atoms at rest. Vzz is the tensor's principal value of largest size. A coupling is the size of eQVzz/h, for the isotope's tabulated quadrupole moment Q (Stone, IAEA, INDC(NDS)-0833, 2021).", "Spin–orbit coupling is left out, which can move the gradients at and beside Ir and Pt. In our tests it moved some heavy elements' by next to nothing, and Bi's in Bi₂Se₃ by over half."], "caution": "The crystal's structure or ground state is in some doubt; see the notes after the results.", "values": {"sites": {"Sr": {"Vzz_1e21_V_per_m2": 0.0}, "Ca": {"Vzz_1e21_V_per_m2": -4.68, "asymmetry": 0.0, "Vzz_axis": "along ⟨100⟩ (along its bonds to Ir and Pt)", "isotope": "43Ca", "quadrupole_coupling_size_MHz": 4.62, "highest_NQR_line_MHz": 0.99}, "Ir": {"Vzz_1e21_V_per_m2": 0.0}, "Pt": {"Vzz_1e21_V_per_m2": 0.0}}}, "structure": {"cell": {"a": 11.366}, "sites": [["Sr", "8c", 0.25, 0.25, 0.25], ["Ca", "24e", 0.247, 0, 0], ["Ir", "4a", 0, 0, 0], ["Pt", "4b", 0.5, 0.5, 0.5]], "relaxed_in": "r²SCAN", "starting_structure": "a calculated one from the Alexandria database"}, "ground_state": {"method": "r²SCAN", "program": "dft", "energy_above_hull_meV_per_atom": 52, "magnetic_order": "none", "kind_of_order_is_decided_in_this_method": false}, "notes_on_the_results": {"notes": ["Among the atoms of Ca, Vzz lies along 3 different directions.", "The remaining notes are on the crystal's structure and ground state.", "The magnetic order is undecided, since the runs disagree on how the lowest states rank.", "One run lost its moments, probably by going astray, so a state with moments probably lies lower."]}, "run_times": {"this_property": ["r²SCAN single point with electric field gradients (10 atoms, 10×10×10 k-mesh): 7 s on 16 vCPUs (AMD EPYC).", "r²SCAN single point with electric field gradients (10 atoms, 8×8×8 k-mesh): 15 s on 4 vCPUs (AMD EPYC).", "Together these used 2.9 vCPU-minutes."]}}